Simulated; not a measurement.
{"formula": "Ni2Pd", "space_group": "I4/mmm", "property": "orbital make-up of the electronic states", "method": {"name": "r²SCAN, with Löwdin's projections of the states", "program": "our DFT code", "known_error": "In our tests on 61 crystals, our DFT code and VASP agreed within 0.05 eV on a centre and 1 point on a share nine times in ten, but another choice of orbitals often changes a share by 10 to 60% of itself, and typically moves a centre by 0.1 eV, or by 0.3 for an early metal's d and 0.7 for a metal's p."}, "notes": ["Our DFT code projects the states on free atoms' orbitals, made orthogonal by Löwdin's method, and our own script averages over energy, so counts and shares are approximate.", "A shell's centre is the mean energy of the middle 80% of its filled states, over all its element's atoms, and its marks are the means around their 10% and 90% points. Its count includes its share of the bonds, so a formally empty shell has one too.", "Energies are from the Fermi level, and states are counted down to −12 eV. A shell may have gaps between its marks, so its centre is a mean and needn't be a level. Weight in a distant band can pull a mark far out, and the centre too.", "Densities of states are of both spins, and are converged to about 5%, except beside narrow peaks and in dips. Those at the Fermi level are averaged over about 0.1 eV, so beside a steep edge they take in its tail.", "The rest of the states lies in shells that aren't named, such as most elements' outer s, or in no orbital, as between the atoms. Most metals' empty p shells aren't projected on, so their neighbours' counts and shares take in part of that weight.", "The remaining notes are on the crystal's structure and ground state.", "r²SCAN can give a metal moments that are too large, or that the real one lacks, and can choose the wrong order."], "values": {"filled_shells": {"Ni 3d": {"electrons_per_atom": 8.8, "centre_eV": -2.11, "lower_mark_eV": -4.1, "upper_mark_eV": -0.6}, "Pd 4d": {"electrons_per_atom": 9.3, "centre_eV": -3.24, "lower_mark_eV": -5.2, "upper_mark_eV": -1.0}}, "states_at_the_fermi_level_per_eV_per_atom": 1.0, "mean_states_per_eV_per_atom_in_ranges_from_the_fermi_level": {"−1.5 to 0 eV": 1.95, "−0.3 to 0 eV": 1.15, "0 to 0.3 eV": 0.99, "0 to 1.5 eV": 0.62}, "shares_at_the_fermi_level_percent": {"Ni 3d": 75, "Pd 4d": 15, "the rest": 10}, "states_at_the_fermi_level_per_eV_per_atom_of_its_element": {"Ni 3d": 1.12, "Pd 4d": 0.45}}, "structure": {"cell": {"a": 2.645, "c": 10.399}, "sites": [["Ni", "4e", 0, 0, 0.3229], ["Pd", "2a", 0, 0, 0]], "relaxed_in": "r²SCAN", "starting_structure": "a calculated one from the Alexandria database"}, "ground_state": {"method": "r²SCAN", "program": "our DFT code", "energy_above_hull_meV_per_atom": 47, "magnetic_order": "ferromagnetic"}, "notes_on_the_results": {"notes": ["Within 1.5 eV of the Fermi level the density of states, per eV and atom and averaged over about 0.1 eV, is highest (3.42) at −1.05 eV. Within 1.5 eV of the Fermi level it is lowest (0.24) at +1.45 eV."]}, "run_times": {"this_property": ["Our DFT code, r²SCAN single point with density of states (3 atoms, 14×14×14 k-mesh, 25×25×25 k-mesh for the density of states, spin-polarised): 26 s on 16 vCPUs (AMD EPYC)."]}}